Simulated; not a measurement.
{"formula": "NbSe2", "space_group": "P6_3/mmc", "property": "dilute substitutional solute", "of": {"solute": "Al"}, "method": {"name": "r²SCAN+rVV10 supercell, relaxed in a fixed cell and corrected for its strain", "program": "dft", "known_error": "In pure non-magnetic metals, plain r²SCAN missed 22 measured heats of solution by 0.13 eV on average and up to 0.5, 32 changes of volume by 0.6 Å³ and up to 3.8, with transition metals' the worst, and 18 bindings with a vacancy by 0.07 eV and up to 0.2, and all three heats at saturation were 0.3 to 0.7 eV too high; no compound was checked; no magnet was checked in this functional."}, "notes": ["One atom of Al took the place of one of Nb or Se in a ferromagnetic supercell of 54 atoms that repeats every 10.4 Å, and the atoms were relaxed in the fixed cell. Each of two unlike sites was calculated.", "The remaining notes are on the crystal's structure and ground state.", "r²SCAN+rVV10 can give a metal moments that are too large, or that the real one lacks, and can choose the wrong order."], "caution": "Some of these results are doubtful; see the notes after them.", "values": {"replaces": "Nb", "heat_of_solution_from_its_element_eV": -0.44, "chemical_potential_of_the_replaced_atom_for_that_heat_from_its_element_eV": -2.67, "heat_of_solution_at_saturation_eV": 1.77, "change_of_volume_Å3_per_solute_atom": 0.0}, "structure": {"cell": {"a": 3.475, "c": 12.811}, "sites": [["Nb", "2b", 0, 0, 0.25], ["Se", "4f", "1/3", "2/3", 0.12]], "relaxed_in": "r²SCAN+rVV10", "starting_structure": "a measured one from the Crystallography Open Database"}, "ground_state": {"method": "r²SCAN+rVV10", "program": "dft", "energy_above_hull_meV_per_atom": 0, "magnetic_order": "ferromagnetic", "kind_of_order_is_decided_in_this_method": false}, "notes_on_the_results": {"notes": ["Its heat of solution on Nb is −0.44 eV, counted from fcc Al (space group Fm-3m), so dissolving it gives off heat. That is for the growth of the host that favours the solute most, with a chemical potential, counted from the element at 0 K, of −2.67 eV for Nb, in equilibrium with solid NbSe₃ from the Materials Project. The heat would be 1.41 eV on Se, in the growth that favours each. So those differences needn't be site preferences. The Al prefers the site of Nb to that of Se by 2.39 eV where the host is grown poorest in Nb, and the site of Nb to that of Se by 0.78 eV where it is poorest in Se. At saturation the heat on Nb is 1.77 eV, with chemical potentials, counted from the elements at 0 K, of −2.21 eV for Al and −2.67 eV for Nb, in equilibrium with solid NbSe₃ from the Materials Project and solid Al₂Se₃ from the Materials Project. The higher the heat at saturation, the less dissolves.", "With the Al on Nb, relaxing moves the nearest atoms: 6 Se by 0.01 Å inwards. The Al stays on the site, and as nearest neighbours has 6 Se at 2.60 Å. By the cell's stress and the host's bulk modulus, each atom of Al would hardly change the crystal's volume, by 0.0 Å³. The Al has next to no moment. It changes the crystal's net moment by −3.50 μB.", "On Se the Al would change the volume by −9.5 Å³, ends 1.45 Å off the site, and has 4 Se at 2.61 to 2.79 Å and 1 Nb at 2.81 Å.", "No site between the atoms was calculated. Each cell was relaxed again after the Al had been pushed 0.3 Å off its place, so that no symmetry could hold it. That lowered the cell's energy by 0.13 eV for the lone Al on Se, and the results above are for that form. A lower form may still have been missed. Zero-point motion and the entropy of vibrations are left out.", "The remaining notes are on the crystal's structure and ground state.", "The magnetic order is undecided, since the lowest states are too close to rank with confidence.", "The gap depends on the order: in r²SCAN+rVV10 and on the same k-points, another state, with opposed spins and no net moment, has a gap of 0.22 eV."]}, "run_times": {"this_property": ["Choice of a supercell: 4 s on 16 vCPUs (AMD EPYC).", "r²SCAN+rVV10 single point, 6 runs (spin-polarised): from 12 s (6 atoms, 1,620 k-points) to 20 min (54 atoms, 180 k-points) on 16 vCPUs (AMD EPYC), summing to 28 min.", "r²SCAN+rVV10 relaxation in a fixed cell, 7 runs (54 atoms, 3×3×3 k-mesh, spin-polarised): from 80 s (4 steps) to 7.7 min (9 steps) on 16 vCPUs (AMD EPYC), summing to 25 min.", "Together these used 14 vCPU-hours.", "Its runs, timed or not, include those on the perfect crystal, but not any shared ones behind its elements' energies and its competing phases."]}}